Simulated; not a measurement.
{"formula": "Cs2PCl7", "space_group": "Fm-3m", "property": "spin–orbit splittings at the band edges", "method": {"name": "r²SCAN with spin–orbit coupling", "program": "dft", "known_error": "In our tests on 11 semiconductors with no atom heavier than tellurium, r²SCAN's split-off energies were typically 5% under the measured ones (in Carrier and Wei, arXiv:cond-mat/0403409), while its gaps are usually too narrow, and its spin splittings have had only one test against measurement (Sakano et al., arXiv:1205.3005)."}, "notes": ["The bands, and so the gap, were made self-consistent with spin–orbit coupling, with no atom moved.", "The crystal has an inversion, which with time reversal keeps every level twofold, so no band's spins are split.", "The remaining notes are on the crystal's structure and ground state.", "The gap of a halide in r²SCAN+rVV10 is typically 25 to 35% too narrow, by our tests."], "values": {"r²SCAN_gap_without_the_coupling_eV": 1.29, "r²SCAN_gap_with_the_coupling_eV": 1.26, "valence_top_at": "L", "conduction_bottom_at": "Γ", "valence_spin_splitting_meV": 0, "valence_spin_splitting_coefficient_α_eV_Å": 0, "conduction_spin_splitting_meV": 0, "conduction_spin_splitting_coefficient_α_eV_Å": 0}, "structure": {"cell": {"a": 10.418}, "sites": [["Cs", "8c", 0.25, 0.25, 0.25], ["P", "4a", 0, 0, 0], ["Cl", "4b", 0.5, 0.5, 0.5], ["Cl", "24e", 0.2105, 0, 0]], "relaxed_in": "r²SCAN+rVV10", "starting_structure": "a calculated one from the Alexandria database"}, "ground_state": {"method": "r²SCAN+rVV10", "program": "dft", "energy_above_hull_meV_per_atom": 31, "magnetic_order": "none"}, "notes_on_the_results": {"notes": ["Without the coupling, neither edge is a threefold level that lies clear of the other bands, so no split-off energy is given."]}, "run_times": {"this_property": ["r²SCAN single point, 2 runs (10 atoms): 5 s (5×5×5 k-mesh) and 7 s (3×3×3 k-mesh) on 4 vCPUs (Intel Xeon).", "r²SCAN single point with band energies, 2 runs (10 atoms, 3×3×3 k-mesh): 5 s (bands at 8 k-points) and 14 s (bands at 21 k-points) on 4 vCPUs (Intel Xeon).", "r²SCAN+SOC single point with band energies (10 atoms, 3×3×3 k-mesh, with a search for the band edges over many further k-points): 5 s on 16 vCPUs (Intel Xeon).", "Together these used 3.4 vCPU-minutes."]}}